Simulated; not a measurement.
{"formula": "CrHfN", "space_group": "P4/nmm", "property": "optical response and colour of a metal", "method": {"name": "r²SCAN", "program": "dft", "known_error": "In our tests on 21 metals, its reflectance near 633 nm missed the measured one by 4 percentage points in the median, but by 19 to 28 in copper, TiN and AuAl₂, and in an earlier test by 38 in VN."}, "notes": ["The spectrum is that of independent particles, without local fields or spin–orbit coupling. The free electrons' damping isn't calculated, but taken as 0.1 eV. The transitions between bands are smeared by 0.1 eV, and their lifetimes, which would smooth peaks and dips, are left out.", "A reflectance is a flat surface's at normal incidence, and the colour is that of its mirror reflection in daylight. They and ε are means over polarisations. The film is free-standing and has that mean ε, and the sunlight is AM1.5G. The sphere is far smaller than the wavelength, and a value for a range is a mean over photon energy. The dip is the lowest clear local minimum from 390 to 750 nm, and its place is only rough.", "These are the figures of the magnetic order that is given, and can change much with that order. The plasma energy and colour can be far off if the moments are false.", "The lowest plasmon is taken as the first energy at which ε₁ rises through zero with an ε₂ under 2, or under 5 if that zero is sharp. The strongest peak of energy loss can lie far higher. Over 8 eV ε₁ often grazes zero, so the plasmon can be many eV wide, and another zero could have counted. Its energy hasn't been tested against measurement.", "The remaining notes are on the crystal's structure and ground state.", "r²SCAN can give a metal moments that are too large, or that the real one lacks, and can choose the wrong order.", "r²SCAN puts the magnetic metals Cr, Fe and Co too low in energy beside many of their compounds, so this crystal's energy above the hull may be too high."], "structure": {"origin_choice": 2, "cell": {"a": 3.132, "c": 7.457}, "sites": [["Cr", "2c", 0.25, 0.25, 0.0814], ["Hf", "2c", 0.25, 0.25, 0.6646], ["N", "2c", 0.25, 0.25, 0.3613]], "relaxed_in": "r²SCAN", "starting_structure": "a calculated one from the Alexandria database"}, "values": {"unscreened_plasma_energy_of_free_electrons_eV": 3.71, "least_unscreened_plasma_energy_over_polarisations_eV": 1.11, "polarisation_of_plasmon_and_onset": "across c", "lowest_plasmon_eV": 18.21, "interband_onset_eV": null, "reflectance_percent": {"450 nm": 47, "550 nm": 49, "633 nm": 48, "650 nm": 47}, "permittivity_at_633_nm": {"ε1": 7.1, "ε2": 18}, "dip_in_reflectance": {"wavelength_nm": 740, "reflectance_percent": 40}, "interband_ε2": {"0.5 eV": 35, "0.75 eV": 23, "1 eV": 25, "1.25 eV": 23, "1.5 eV": 15, "2 eV": 18, "3 eV": 13, "5 eV": 7.8}, "colour_CIELAB": {"L*": 75, "a*": -1, "b*": 2, "C*": 2}, "sunlight_absorbed_by_an_opaque_piece_percent": 50, "daylight_through_a_10_nm_film_percent": 27, "width_of_hyperbolic_range_eV": 0.08, "absorption_of_a_small_sphere_in_water_um2_per_um3": {"400 to 700 nm": 14, "700 to 1350 nm": 6.5}, "mean_interband_ε2_from_800_to_2500_nm": 23}, "ground_state": {"method": "r²SCAN", "program": "dft", "energy_above_hull_meV_per_atom": 68, "magnetic_order": "antiferromagnetic"}, "notes_on_the_results": {"notes": ["The free electrons' plasma energy is 3.71 eV (4.5 across c and 1.1 along c). The plasmon is given for light polarised across c, where the crystal conducts best. That polarisation's ε₁ first rises through zero at 0.82 eV, but with an ε₂ of 15 that is too damped to count as a plasmon. The lowest zero that is sharp, or has little loss, is the plasmon at 18.21 eV.", "Up to 8 eV, the mean ε₂ of the transitions between bands has local peaks of 34 at 0.5 eV, 18 at 2.0 eV and 9.2 at 6.2 eV. For light polarised across c, the ε₂ of the transitions between bands is already over 1 at 0.3 eV, the lowest energy that is looked at, so no onset is given. A clear window, in which it stays under 1 just above the plasmon, is looked for only where the plasmon lies under 5 eV.", "At 633 nm, by axis, ε is 3.8 + 23i across c and 14 + 7.8i along c. Depending on the polarisation, it reflects 54% across c and 37% along c, a contrast of 17 points.", "Between 0.5 and 5 eV, a small sphere of it in water absorbs with its most prominent peak at 4.68 eV, where its cross-section for each volume is 56 μm² per μm³ and ε is 0.18 + 6.1i for the polarisation that absorbs most. The sphere's plasmon needs ε₁ near −3.5 and a small ε₂.", "From 0.3 eV, the lowest energy that is looked at, to 0.38 eV the crystal is hyperbolic: ε₁ is negative for one polarisation and positive for another, and in both larger in size than ε₂. The loss matters least at 0.30 eV, where ε is −163 + 83i across c and 69 + 42i along c. Its upper end is set by the positive ε₁, and just beyond it ε is 56 + 59i along c."]}, "run_times": {"this_property": ["r²SCAN single point with independent-particle optics (12 atoms, 648 k-points, 180 bands, k·p interpolation between the k-points, spin-polarised): 1.9 min on 16 vCPUs (AMD EPYC)."]}}